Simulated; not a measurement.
{"formula": "NH4Fe(HCO2)Cl2", "space_group": "C2/c", "property": "dielectric response", "method": {"name": "r²SCAN+U+rVV10 (U = 2.5 eV on Fe) finite displacements for the vibrations and the Born charges, by forces and Berry phases, and HSE06 perturbation theory for the electronic permittivity, at 0 K, in its magnetic order", "program": "dft", "known_error": "In our tests of this method on magnetic insulators in which HSE06 gave a value, most of them with a U, the electronic permittivity was typically 5% from the measured one (12 crystals, whose mean errors reached 10%), and the static one typically 7% (15, many measured at room temperature, whose mean errors reached 21%), but no tested crystal was molecular or hydrogen-bonded or was made of layers or chains."}, "notes": ["Perturbation theory here doesn't take r²SCAN with spin, so the electronic permittivity is HSE06's, on the same structure.", "Harmonic stretches of bonds to H lie several per cent above the real ones.", "Any group that turns in the real crystal, and would add to the static permittivity, is held here in one orientation.", "The indices and the reflectance, at normal incidence, hold well below the gap and above the vibrations, and the polarisability is by Clausius and Mossotti's relation. A single permittivity is a mean over directions, and the single index and the reflectance follow from the mean electronic permittivity. The principal indices are listed lowest first, and the birefringence is their spread.", "Tensors have x along a and y in the plane of a and b, and a Born tensor is that of the atom at its site's listed position, with a row for each direction of the field. An element's sites are numbered in the structure's order.", "The listed frequencies are harmonic, at Γ and transverse, with each degenerate set given once, and a negative one is imaginary. Stability away from Γ wasn't calculated.", "The remaining notes are on the crystal's structure and ground state.", "In our tests on oxides, the gap in r²SCAN with a U missed measured ones by 0.5 eV on average, and was about as often too wide as too narrow.", "r²SCAN+U+rVV10 can choose the wrong magnetic order, or give one to a crystal that really has none."], "caution": "Some of these results are doubtful; see the notes after them.", "structure": {"cell": {"a": 7.842, "b": 11.04, "c": 6.912, "beta": 108.2}, "sites": [["N", "4e", 0, 0.3291, 0.25], ["H", "4e", 0, 0.6693, 0.25], ["H", "8f", 0.0182, 0.2757, 0.3779], ["H", "8f", 0.1089, 0.3843, 0.2675], ["Fe", "4a", 0, 0, 0], ["C", "4e", 0, 0.7686, 0.25], ["O", "8f", 0.0071, 0.1799, 0.59], ["Cl", "8f", 0.2326, 0.0466, 0.3324]], "relaxed_in": "r²SCAN+U+rVV10 (U = 2.5 eV on Fe)", "starting_structure": "a measured one from the Crystallography Open Database"}, "values": {"static_permittivity": 5.83, "electronic_permittivity": 2.68, "ionic_permittivity": 3.15, "refractive_index": 1.64, "principal_refractive_indices": [1.582, 1.598, 1.729], "birefringence": 0.147, "reflectance_below_the_gap": 0.058, "electronic_polarisability_Å3_per_formula_unit": 12.2, "static_permittivity_tensor": [[5.68, 0, -1.15], [0, 4.99, 0], [-1.15, 0, 6.82]], "electronic_permittivity_tensor": [[2.58, 0, -0.18], [0, 2.55, 0], [-0.18, 0, 2.92]], "born_charges_e": [{"site": "N", "mean": -0.77, "tensor": [[-0.58, 0, 0.15], [0, -0.8, 0], [0.15, 0, -0.93]]}, {"site": "H1", "mean": 0.05, "tensor": [[0.26, 0, 0], [0, -0.11, 0], [0.04, 0, 0.01]]}, {"site": "H2", "mean": 0.58, "tensor": [[0.29, 0.14, -0.17], [0.12, 0.61, -0.36], [-0.17, -0.37, 0.85]]}, {"site": "H3", "mean": 0.47, "tensor": [[0.57, 0.31, 0], [0.27, 0.48, -0.01], [-0.03, -0.02, 0.38]]}, {"site": "Fe", "mean": 2.13, "tensor": [[1.89, 0.11, -0.21], [0, 2.04, -0.1], [-0.21, -0.42, 2.47]]}, {"site": "C", "mean": 1.61, "tensor": [[0.61, 0, -1.06], [0, 1.29, 0], [-1.0, 0, 2.92]]}, {"site": "O", "mean": -1.5, "tensor": [[-0.77, 0.28, 0.66], [0.04, -1.5, -0.22], [0.64, -0.72, -2.24]]}, {"site": "Cl", "mean": -1.07, "tensor": [[-1.18, -0.03, 0.07], [-0.1, -0.8, -0.09], [0.07, -0.09, -1.23]]}], "infrared_active_frequencies_cm-1": [88, 96, 102, 142, 144, 148, 156, 169, 172, 193, 200, 227, 228, 235, 242, 272, 302, 307, 346, 351, 463, 767, 1046, 1379, 1422, 1426, 1478, 1483, 1575, 1697, 1743, 3055, 3180, 3182, 3358, 3388], "permittivity_that_each_adds": [0.01, 0.0, 0.16, 0.35, 0.17, 0.05, 0.11, 0.09, 0.01, 0.19, 0.88, 0.35, 0.03, 0.2, 0.06, 0.13, 0.05, 0.02, 0.01, 0.09, 0.0, 0.02, 0.0, 0.01, 0.0, 0.02, 0.02, 0.01, 0.07, 0.0, 0.0, 0.0, 0.01, 0.02, 0.01, 0.01], "other_optical_frequencies_cm-1": [-16, 106, 117, 139, 141, 148, 153, 182, 189, 195, 201, 227, 276, 297, 299, 311, 323, 464, 765, 1046, 1377, 1424, 1443, 1482, 1484, 1585, 1697, 1742, 3055, 3174, 3183, 3357, 3383], "highest_polar_longitudinal_frequency_cm-1": 3404}, "ground_state": {"method": "r²SCAN+U+rVV10", "program": "dft", "energy_above_hull_meV_per_atom": 47, "magnetic_order": "ferromagnetic", "kind_of_order_is_decided_in_this_method": false}, "notes_on_the_results": {"notes": ["Of the 3.15 that the ions add to the mean permittivity, 0.88 comes from the vibration at 200 cm⁻¹ (kinetic energy 44% Cl and 43% Fe), 0.35 from that at 142 cm⁻¹ (48% N, 29% Cl and 15% H) and 0.35 from that at 227 cm⁻¹ (38% O, 20% Fe, 15% N and 13% H).", "The lowest optical vibration's kinetic energy is 50% Cl, 29% O and 11% C, and the highest one's 92% H.", "The lowest frequency is too near zero to tell whether the crystal would distort, since for such a vibration a real one under 35 cm⁻¹ can't be told from an imaginary one.", "The structure's symmetry forbids piezoelectricity.", "For comparison, the crystal was relaxed again and calculated wholly in PBEsol, with a U of 3.5 eV on Fe, without dispersion forces. Its volume there is 3.2% larger. Its gap on the k-mesh is then 2.91 eV. That gives a mean electronic permittivity of 2.85 and a static one of 5.99, with the lowest vibration at 31 cm⁻¹. That relaxation, and any run in PBEsol with phonons or Berry phases, count in this record's times, but not in its values.", "The remaining notes are on the crystal's structure and ground state.", "The magnetic order is undecided, since the lowest states are too close to rank with confidence."]}, "run_times": {"this_property": ["r²SCAN+U+rVV10 finite-difference Γ-point phonons with their ground state (24 atoms, 36 k-points, spin-polarised): 34 min on 16 vCPUs (AMD EPYC).", "r²SCAN+U+rVV10 single point with Berry-phase polarisation, 40 runs (24 atoms, 4×4×4 k-mesh, spin-polarised): 14 to 38 s each on 16 vCPUs, summing to 17 min.", "HSE06 single point (24 atoms, 12 k-points, spin-polarised): 2.2 min on 16 vCPUs (AMD EPYC).", "HSE06 DFPT permittivity and Born charges with their ground state (24 atoms, 12 k-points, further k-points of its own for the field's response, spin-polarised): 3.6 min on 16 vCPUs (AMD EPYC).", "PBEsol+U single point, 4 runs (24 atoms, spin-polarised): from 10 s (24 k-points, light settings) to 21 s (36 k-points) on 4 vCPUs (AMD EPYC), summing to 59 s.", "PBEsol+U search for the lowest filling of the orbitals, 2 runs (24 atoms, 12 k-points, spin-polarised, light settings): 13 to 42 s each on 4 vCPUs (AMD EPYC).", "PBEsol+U relaxation, 3 runs (24 atoms, spin-polarised): from 10 s (36 k-points, 2 steps) to 23 s (36 k-points, 10 steps) on 16 vCPUs (AMD EPYC), summing to 52 s.", "PBEsol+U single point with band energies, 2 runs (24 atoms, 144 k-points, spin-polarised): 16 s (bands at 35 k-points) and 21 s (bands at 92 k-points) on 16 vCPUs.", "PBEsol+U DFPT Γ-point phonons, permittivity and Born charges with their ground state (24 atoms, 60 k-points, spin-polarised): 29 min on 16 vCPUs (AMD EPYC).", "Together these used 23 vCPU-hours."]}}